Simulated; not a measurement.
{"property": "core-level binding energies and their shifts (XPS)", "surface": "bare bixbyite In₂O₃(111)", "species": "What this step leaves on the surface.", "step": "Dissociative adsorption, on bare bixbyite In₂O₃(111): SiMe₃(NMe₂) dissociates at its bond to NMe₂", "equation": "SiMe₃(NMe₂) → SiMe₃* + NMe₂*", "notation": "A star marks what is bound to the surface. Me is methyl and NMe₂ is dimethylamido.", "molecules": ["SiMe₃(NMe₂), (dimethylamino)trimethylsilane (DMATMS)"], "structure_from": "r²SCAN+rVV10 in our DFT code relaxed it, after a search with a learned potential. In that functional the step's energy is -2.34 eV, where a negative one is downhill. That doesn't show that the step occurs, and the product may have lower forms.", "series": ["Core levels after a step on several surfaces: SiMe₃(NMe₂) dissociates at its bond to NMe₂, changing the surface"], "slab": "The slab was cut from the bulk crystal, with 3 trilayers, of which the lowest is held. Its back is bare and relaxed. Here its cell has 72 O, 48 In, Si, 5 C, 15 H and N in all, on 1.78 nm², which makes 0.56 of the added species per nm².", "definition": "A binding energy is the energy that takes one electron out of that atom's core shell, with the other electrons relaxed and the nuclei held, as in the main line of an X-ray photoelectron spectrum (XPS). It counts from the clean face's vacuum level, with the substrate's own lines held where they are on the clean face, as spectra are aligned in practice. A measured spectrum counts from the sample's Fermi level, and so lies several eV lower, so it's the distances between the lines here, the substrate's included, that compare with one. A shift is this line less the other, so that a positive one is a higher binding energy. Its initial-state part is the change in the depth of the shell's Kohn–Sham level without a hole, and its final-state part is the rest, which is negative where the hole is better screened. Satellites, multiplets and vibrations are left out.", "method": "Plane-wave PAW DFT in VASP 6.6.1, in r²SCAN, HSE06 and PBEsol, all on that one structure, with a cutoff of 450 eV, real-space projectors, Gaussian smearing of 0.05 eV, the Γ point, and the Coulomb kernel cut off across the vacuum. The PAW files are O, In_d, Si_GW, C, H and N_GW. Each energy is the difference of two self-consistent total energies, with and without the hole (ΔSCF). The hole is spherical and has no spin, and the rest of the core is frozen. The runs have no spin. The electron leaves the slab. Our own classical correction turns the thin slab, with a hole in every cell, into a thick solid with one hole. It treats the hole as a charge in a layered dielectric (after Komsa and Pasquarello, Phys. Rev. Lett. 110, 095505, 2013), whose permittivity is the slab's own answer to a field in r²SCAN. With a hole the bands' fillings are held, with few or no empty bands, so VASP's warnings of too few bands and of their order are expected. The energy is minimised until a step gains under 3 meV, or for at most 16 steps (twice, if those still gain over 30), in PBEsol from the ground state's orbitals, and then in each other functional from the last one's. That aims at the state which grows out of the ground state, though where the hole pulls an empty level down, electrons can drift into it. Charges are Bader's, from critic2, and count the hole's own. They're only a rough guide to a shift, since a hole makes its atom's basin swell, and the border between two atoms of one element moves easily. So a species' gain of Bader electrons overstates what the hole draws from the slab, most of all where its atom is bonded to the surface. A bond here is a distance within about 0.4 Å of the sum of two covalent radii. For H that is 0.3 Å, so a line's fragment may be named without an H that bridges to the surface.", "scale": "The calculation gives only differences, so each functional is made to match one measured line of each element, which no shift depends on: Si 2p3/2 at 107.1 eV in SiH4 gas (our estimate from the 107.3 eV that Ozaki et al., 2016 give for Si 2p, which we take for the doublet's centre); N 1s at 405.52 eV in NH3 gas (as given by Jana and Herbert, 2023); C 1s at 290.84 eV in CH4 gas (as given by Wang and Chong, 2025); In 3d5/2 at 443.9 eV from the Fermi level in indium (as given by the X-Ray Data Booklet), with HSE06 made to match r²SCAN on InMe3 gas instead; O 1s at 539.9 eV in H2O gas (as given by Ozaki et al., 2016). ", "known_errors": "Our lab check was on OH, water and small molecules on oxides, half of them on TiO₂. r²SCAN missed 14 measured shifts between two lines of one element in one sample by 0.30 eV on average, or 11% of their mean size (HSE06 by 0.31 eV and PBEsol by 0.29 eV), and by 1.1 at most, and had the right sign in 14 of the 14 of 0.2 eV or more. It missed 4 distances between lines of unlike elements by 0.34 eV on average, or 0.16% (HSE06 by 0.26 eV and PBEsol by 0.53 eV), and by 0.5 at most. That met our own marks. It had no case like this one, with such a species on this sort of substrate, so these values' errors may be larger. The scale of In is set in a metallic crystal, and carries over to other materials less well. On such scales r²SCAN's binding energies of gases were off from measurements by -0.1 to +0.1 eV for Sn, -1.2 to -0.3 eV for Ti, -1.1 to -0.3 eV for Cr, +0.3 to +0.4 eV for Fe and +0.2 to +0.9 eV for Co (at most 0.3%), and no other element was tested. A distance between such a line and another element's has that error too, and shifts between like compounds should be surer. On the molecules by which we chose the PAW files, r²SCAN's shifts differed on average from those of all-electron PySCF, whose whole core relaxes, by 0.18 eV for Si (7%; 6 molecules; 0.11 eV in the final-state part alone), 0.04 eV for N (1%; 8 molecules; 0.02 eV in the final-state part alone), 0.05 eV for C (1%; 10 molecules; 0.03 eV in the final-state part alone), 0.04 eV for In (2%; 3 molecules; 0.08 eV in the final-state part alone) and 0.03 eV for O (2%; 8 molecules; 0.05 eV in the final-state part alone). In tests on a few insulators and semiconductors, a line moved by 0.03 eV on average and 0.16 at most with the holes twice as far apart, at the same coverage (21 holes, in PBEsol); by 0.03 eV on average and 0.10 at most with a thicker slab (9 holes, in PBEsol); by 0.01 eV on average and 0.08 at most with a finer k-mesh (15 holes, in PBEsol); by 0.03 eV on average and 0.13 at most with a cutoff of 600 eV and exact projectors (9 holes, in r²SCAN). Between our thin slabs of one compound, the distance of the substrate's own lines from each other varies by up to about 0.4 eV (0.7 in SrTiO₃). No shift of a surface species from a free molecule was checked against measurements, and such a one also has the error of the face's vacuum level. The lines are for this coverage, and include the field of the species in the other cells. In three PBEsol tests outside metals, a quarter of the coverage moved a line by 0.14 to 0.37 eV, or 14 to 27% of the species' change to the vacuum level. A line also depends on its structure: bonds 0.02 Å shorter moved one molecule's Hf 4f by 0.22 eV.", "substrate": {"about": "Its own lines are of a hole on one atom near the clean slab's middle, which is only 4 Å under its outermost atoms, moved by their initial-state shifts to the mean of that element's atoms there.", "binding_energy_eV": {"In 3d5/2": {"r²SCAN": 449.37, "HSE06": 449.38, "PBEsol": 449.3}, "O 1s": {"r²SCAN": 534.94, "HSE06": 534.9, "PBEsol": 535.11}}, "standard_deviation_of_those_atoms'_levels_in_r²SCAN_eV": {"In": 0.1, "O": 0.14}, "electronic_permittivity_in_the_slab's_middle_in_r²SCAN": 4.5, "change_of_the_vacuum_level_from_the_clean_face's_in_r²SCAN_eV": -0.5}, "lines": [{"line": "Si 2p3/2", "atom": "Si1", "which_is": "Si in C3H9Si, bonded to 3 C, and to O of the surface", "atoms_like_it_with_itself": 1, "bond_lengths_ang": {"C": [1.86, 1.86, 1.88], "surface O": [1.68]}, "height_over_the_clean_face's_outermost_heavy_atom_ang": 1.8, "binding_energy_eV": {"r²SCAN": 105.89, "HSE06": 105.91, "PBEsol": 105.85}, "shifts": [{"from": "free SiMe3(NMe2)'s Si bonded to N and 3 C", "eV": {"r²SCAN": 0.04, "HSE06": 0.03, "PBEsol": -0.01}, "initial-state_part_in_r²SCAN_eV": 1.03, "final-state_part_in_r²SCAN_eV": -0.99}], "in_r²SCAN": {"bader_charge_without_and_with_the_hole_e": [2.89, 2.19], "species'_gain_of_bader_electrons_with_the_hole": 0.25, "correction_for_the_hole's_images_already_included_eV": 2.02}}, {"line": "N 1s", "atom": "N2", "which_is": "N in C2H6N, bonded to 2 C, and to 2 In of the surface", "atoms_like_it_with_itself": 1, "bond_lengths_ang": {"C": [1.46, 1.47], "surface In": [2.35, 2.36]}, "height_over_the_clean_face's_outermost_heavy_atom_ang": 0.7, "binding_energy_eV": {"r²SCAN": 402.89, "HSE06": 402.94, "PBEsol": 403.12}, "shifts": [{"from": "free SiMe3(NMe2)'s N bonded to 2 C and Si", "eV": {"r²SCAN": -0.84, "HSE06": -0.83, "PBEsol": -0.77}, "initial-state_part_in_r²SCAN_eV": 1.15, "final-state_part_in_r²SCAN_eV": -1.99}], "in_r²SCAN": {"bader_charge_without_and_with_the_hole_e": [-1.2, -1.17], "species'_gain_of_bader_electrons_with_the_hole": 0.37, "correction_for_the_hole's_images_already_included_eV": 1.85}}, {"line": "C 1s", "atom": "C3", "which_is": "C in C2H6N, bonded to 3 H and N", "atoms_like_it_with_itself": 2, "bond_lengths_ang": {"H": [1.09, 1.1, 1.1], "N": [1.47]}, "height_over_the_clean_face's_outermost_heavy_atom_ang": 1.8, "binding_energy_eV": {"r²SCAN": 290.38, "HSE06": 290.39, "PBEsol": 290.37}, "shifts": [{"from": "free SiMe3(NMe2)'s C bonded to 3 H and N", "eV": {"r²SCAN": -0.78, "HSE06": -0.78, "PBEsol": -0.77}, "initial-state_part_in_r²SCAN_eV": 0.57, "final-state_part_in_r²SCAN_eV": -1.35}], "in_r²SCAN": {"bader_charge_without_and_with_the_hole_e": [0.39, -0.75], "species'_gain_of_bader_electrons_with_the_hole": 0.22, "range_of_the_like_atoms'_initial-state_shifts_from_this_one_eV": [0.0, 0.34], "correction_for_the_hole's_images_already_included_eV": 1.96}}, {"line": "C 1s", "atom": "C4", "which_is": "C in C3H9Si, bonded to 3 H and Si", "atoms_like_it_with_itself": 2, "bond_lengths_ang": {"H": [1.09, 1.09, 1.09], "Si": [1.86]}, "height_over_the_clean_face's_outermost_heavy_atom_ang": 2.5, "binding_energy_eV": {"r²SCAN": 289.09, "HSE06": 289.11, "PBEsol": 289.12}, "shifts": [{"from": "free SiMe3(NMe2)'s C bonded to 3 H and Si", "eV": {"r²SCAN": -0.59, "HSE06": -0.59, "PBEsol": -0.62}, "initial-state_part_in_r²SCAN_eV": 0.43, "final-state_part_in_r²SCAN_eV": -1.02}], "in_r²SCAN": {"bader_charge_without_and_with_the_hole_e": [-0.78, -1.43], "species'_gain_of_bader_electrons_with_the_hole": 0.1, "correction_for_the_hole's_images_already_included_eV": 2.09}}, {"line": "C 1s", "atom": "C5", "which_is": "C in C3H9Si, bonded to 3 H and Si", "atoms_like_it_with_itself": 1, "bond_lengths_ang": {"H": [1.09, 1.1, 1.1], "Si": [1.88]}, "height_over_the_clean_face's_outermost_heavy_atom_ang": 2.1, "binding_energy_eV": {"r²SCAN": 289.56, "HSE06": 289.6, "PBEsol": 289.54}, "shifts": [{"from": "free SiMe3(NMe2)'s C bonded to 3 H and Si", "eV": {"r²SCAN": -0.12, "HSE06": -0.1, "PBEsol": -0.2}, "initial-state_part_in_r²SCAN_eV": 0.96, "final-state_part_in_r²SCAN_eV": -1.08}], "in_r²SCAN": {"bader_charge_without_and_with_the_hole_e": [-0.76, -1.39], "species'_gain_of_bader_electrons_with_the_hole": 0.1, "correction_for_the_hole's_images_already_included_eV": 2.05}}, {"line": "In 3d5/2", "atom": "In6", "which_is": "surface In bonded to 5 O, and to N of the species", "atoms_like_it_with_itself": 2, "bond_lengths_ang": {"O": [2.15, 2.16, 2.2, 2.21, 2.4], "species N": [2.36]}, "height_over_the_clean_face's_outermost_heavy_atom_ang": -0.7, "binding_energy_eV": {"r²SCAN": 449.08, "HSE06": 449.08, "PBEsol": 449.03}, "shifts": [{"from": "the substrate's own line", "eV": {"r²SCAN": -0.29, "HSE06": -0.3, "PBEsol": -0.26}, "initial-state_part_in_r²SCAN_eV": -0.33, "final-state_part_in_r²SCAN_eV": 0.04}], "in_r²SCAN": {"bader_charge_without_and_with_the_hole_e": [1.88, 2.27], "range_of_the_like_atoms'_initial-state_shifts_from_this_one_eV": [0.0, 0.27], "correction_for_the_hole's_images_already_included_eV": 1.74}}, {"line": "O 1s", "atom": "O7", "which_is": "surface O bonded to 3 In, and to Si of the species", "atoms_like_it_with_itself": 1, "bond_lengths_ang": {"In": [2.25, 2.32, 2.43], "species Si": [1.68]}, "height_over_the_clean_face's_outermost_heavy_atom_ang": 0.1, "binding_energy_eV": {"r²SCAN": 536.13, "HSE06": 536.08, "PBEsol": 536.21}, "shifts": [{"from": "the substrate's own line", "eV": {"r²SCAN": 1.19, "HSE06": 1.18, "PBEsol": 1.1}, "initial-state_part_in_r²SCAN_eV": 0.61, "final-state_part_in_r²SCAN_eV": 0.58}], "in_r²SCAN": {"bader_charge_without_and_with_the_hole_e": [-1.47, -0.9], "correction_for_the_hole's_images_already_included_eV": 1.84}}], "agreement_of_the_functionals": {"shifts_whose_sign_they_agree_on": 5, "shifts_whose_sign_they_disagree_on": 0, "other_shifts_within_0.1_eV_of_zero_in_one_or_more": 2, "their_mean_span": "0.05 eV, or 10% of the shifts' mean size"}, "clean_face's_top_atoms'_binding_energies_in_r²SCAN_eV": ["O bonded to 3 In, 0.0 Å deep: 534.11", "In bonded to 6 O, 0.8 Å deep: 448.85", "In bonded to 6 O, 1.1 Å deep: 449.18", "In bonded to 5 O, 0.9 Å deep: 449.55", "O bonded to 4 In, 1.8 Å deep: 534.76", "O bonded to 3 In, 0.4 Å deep: 534.51", "O bonded to 3 In, 0.5 Å deep: 534.94"], "structure": {"about": "In Å, with z along the outward normal. The atoms with lines are numbered, and the rest of the species and the slab's nearest atoms follow.", "cell_ang": [[14.324, 0.0, 0.0], [-7.162, 12.405, 0.0], [0.0, 0.0, 22.0]], "atoms": ["Si1 0.00 0.00 0.00", "N2 -5.43 -2.50 -1.10", "C3 -5.58 -1.49 -0.04", "C4 1.43 -0.94 0.70", "C5 0.22 1.85 0.24", "In6 -3.58 -2.07 -2.50", "O7 -0.01 -0.22 -1.67", "H 1.35 -2.01 0.45", "H 2.39 -0.59 0.30", "H 1.48 -0.85 1.79", "H 1.15 2.20 -0.22", "H 0.28 2.12 1.30", "H -0.61 2.39 -0.21", "C -1.63 -0.59 0.66", "H -2.46 -0.04 0.19", "H -1.70 -0.47 1.74", "H -1.76 -1.65 0.42", "C -5.35 -3.79 -0.42", "H -4.96 -4.58 -1.07", "H -6.31 -4.12 -0.02", "H -4.63 -3.75 0.41", "H -4.72 -1.49 0.64", "H -6.48 -1.69 0.57", "H -5.69 -0.49 -0.44", "O -1.88 -3.17 -1.79", "O -5.30 -1.37 -3.61", "O -3.80 -3.94 -3.64", "O -3.56 0.11 -2.09", "In 1.73 0.54 -2.87", "In -0.17 -2.28 -2.71", "In -5.18 -5.56 -3.18", "In -7.11 -2.21 -2.72", "O -1.75 -1.22 -3.79", "In -1.78 0.78 -2.99", "O -7.42 -0.05 -2.29", "O -2.07 2.79 -2.31", "In -5.47 0.70 -2.74", "O 1.56 -3.24 -1.84", "O -3.46 -6.41 -2.33", "O 3.53 -0.36 -2.18", "O 0.16 1.74 -3.62", "O 1.45 -1.29 -3.87", "O -6.91 -4.42 -3.26", "In -0.46 3.83 -3.14", "In -1.95 -5.01 -2.92"]}, "run_times": ["the ground state of a slab in VASP, in PBEsol and then r²SCAN and then HSE06, with its answer to a field (142 atoms): 3,536 s on 16 vCPUs (AMD EPYC).", "a core hole of a slab in VASP, in PBEsol and then r²SCAN and then HSE06, 7 runs (142 atoms): 2,377 to 4,057 s each on 16 vCPUs (AMD EPYC, Intel Xeon)."]}